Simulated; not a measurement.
{"capacitor": "A film of wurtzite Zn₀.₆₇Mg₀.₃₃O (0001), 8 cation planes thick, at the polar bulk's lattice, between Co-ended CoAl(001) electrodes", "model": "It's a periodic stack at 0 K, which starts as one domain with abrupt, coherent interfaces, though the search may move their outermost anions. One slab of the electrode joins the film's top to the next image's bottom, which shorts the capacitor. The cell's area is 81.7 Å², each plane has 9 of the film's cations, and the electrodes are strained onto it. The alloy is one ordered arrangement, with the same composition in every layer, and its rarer cations in zigzag chains of neighbours across the film, so its gap can differ from a random alloy's. Unless a change is named, the film starts stoichiometric, in whole bilayers. Polarisation is counted from the flat, layered form's, so it points to the metal-polar face.", "method": "Plane-wave PAW DFT in VASP 6.6.1 at 520 eV, with 3 irreducible k-points, Gaussian smearing of 0.15 eV and no spin. For each face the learned potential PET-MAD proposed structures, from a basin-hopping search of the registry and the outermost atoms' places, at one orientation of the electrode. Where it found several low ones, they were ranked by three DFT steps each, in a film of 6 cation planes whose middle was held as in the bulk. The whole stack's atoms and its third cell vector were then relaxed in r²SCAN+rVV10, with PET-MAD proposing the steps. Every other method is a single point on that structure. A barrier is the distance from the Fermi level to the film's band edge, extrapolated to its outermost cations along the straight line of the electrostatic potential at its middle's atoms, whose slope is the field. In a polar (001) fluorite that line is fitted with a tail from each face, which falls to 31% a plane, so its field is the one that the middle would have without the faces' distortions. r²SCAN+rVV10's edges are those of a crystal that repeats the film's middle, on a Γ-centred mesh and without spin–orbit coupling. Each other method's edges are those, moved by its difference from r²SCAN+rVV10 in the bulk. r²SCAN+rVV10, PBEsol, LDA and RPBE, whose gaps are too small, are each self-consistent in the whole stack. The values with HSE06's edges keep r²SCAN+rVV10's potential and Fermi level in the stack. The polarisation is the Berry phase of the crystal that repeats the middle, and the displacement field adds the electrons' response to the film's field, by PBEsol's optical permittivity. A layer's offset is null where it lacks a fifth or more of the bulk's anions. A contact is a pair within 1.2 times the sum of its covalent radii, and isn't a bond where anions lie between two metals.", "known_errors": "These ideal interfaces miss our marks against measured ones, which are rough, oxidised and full of defects. Our 52 barriers with HSE06's edges are a mean of 0.6 eV (28%) off, counting three that we couldn't calculate as wholly wrong, and their changes between electrodes 0.47 eV (94%), with 71% of signs right. In GaN the Fermi level always came out too near the valence band, by up to 1.2 eV. In our own tests, HSE06 in the whole stack differed from its edges alone by a mean of 0.15 eV, and by up to 0.7 (25%). An electrode twice as thick moved two stacks' barriers by up to 0.07 eV (3%), and Quantum ESPRESSO matched VASP's PBEsol barriers to a mean of 0.01 eV (under 1%). The barriers' changes on switching also miss our mark. Eight are a mean of 0.7 eV (130%) from measured ones, which is worse than guessing no change. SrRuO₃'s screening length on BaTiO₃ is 2.1 and 3.4 times two measured ones. An electrode twice as thick moved two stacks' changes by 0.05 eV (14 and 10%). Faces of nearly the same energy can have very different barriers, and the search can miss a lower one. Between HfO₂, Hf₀.₅Zr₀.₅O₂ and ZrO₂ on one electrode, beyond the usual shift between those films, 30% of the barriers differed by over 0.25 eV (14% of their mean), and the worst by 2.5 eV, which can reverse the change on switching. So such a difference may come from the face that was found, and not from the film or electrode.", "doubts": ["Some of these results are doubtful; see the notes after them."], "the_film's_bulk": {"lattice": "stress-free", "atoms_in_its_cell": 12, "that_cell's_r²SCAN+rVV10_edges_A": [5.607, 5.609, 5.167], "angles_deg": [90.0, 90.0, 120.0], "gaps_eV": {"r²SCAN+rVV10": 2.15, "PBEsol": 1.62, "LDA": 1.66, "RPBE": 1.83, "HSE06": 3.45}, "the_polar_phase's_r²SCAN+rVV10_polarisation_across_the_film_uC_per_cm2": 82.8, "its_PBEsol_optical_permittivity": 4.1}, "the_electrodes": {"crystal": "CsCl-type CoAl", "face": "Co-ended CoAl(001)", "r²SCAN+rVV10_bulk_a_b_c_A": [2.817, 2.817, 2.817], "principal_strains_to_fit_the_film_percent": [3.5, -0.5], "atomic_planes": 7, "atoms_in_its_first_plane": {"Co": 10}}, "on_switching": {"about": "The downward state is the upward one inverted. Each polarity has its own lowest interfaces, so these include any change in their bonding or registry, which a real electrode may not follow. The effective screening length is ε₀ times the barrier's change over the displacement field's, and is negative where that bonding outweighs the imperfect screening.", "either_electrode": {"electron_barrier_with_the_polarisation_pointing_away_less_towards_it_eV": {"r²SCAN+rVV10": 0.45, "PBEsol": 0.33, "LDA": 0.33, "RPBE": 0.36, "the_methods_agree_in_sign": "yes", "PBEsol_on_a_finer_k-mesh": 0.34, "r²SCAN+rVV10_with_spin": 0.22}, "r²SCAN+rVV10_effective_screening_length_A": 0.025}}, "polarised_upwards": {"outcome": "It stays polar, with 98% of the bulk's polarisation across its middle.", "between_the_outermost_cation_planes_A": 17.93, "barriers_at_the_bottom_and_top_eV": {"HSE06's edges on r²SCAN+rVV10's line-up": {"for_electrons": [0.4, -0.05], "for_holes": [3.06, 3.51]}, "r²SCAN+rVV10": {"for_electrons": [0.01, -0.44], "for_holes": [2.14, 2.59]}, "PBEsol": {"for_electrons": [-0.15, -0.48], "for_holes": [1.78, 2.11]}, "LDA": {"for_electrons": [-0.14, -0.46], "for_holes": [1.81, 2.14]}, "RPBE": {"for_electrons": [-0.07, -0.43], "for_holes": [1.91, 2.27]}, "PBEsol_on_a_finer_k-mesh": {"for_electrons": [-0.16, -0.49], "for_holes": [1.79, 2.12]}, "r²SCAN+rVV10_with_spin": {"for_electrons": [-0.13, -0.36], "for_holes": [2.29, 2.51]}}, "upward_field_in_the_film_MV_per_cm": {"r²SCAN+rVV10": -2.5, "PBEsol": -1.9, "LDA": -1.8, "RPBE": -2.0}, "r²SCAN+rVV10_in_the_middle": {"upward_polarisation_of_its_structure_at_no_field_uC_per_cm2": 81.5, "upward_displacement_field_uC_per_cm2": 80.5, "strain_across_the_film_percent": -0.1}, "r²SCAN+rVV10_cation_planes_from_the_bottom": {"height_A": [0.0, 2.58, 5.16, 7.74, 10.32, 12.9, 15.49, 17.93], "cations'_offset_above_their_layer's_anions_A": [0.54, 0.6, 0.6, 0.6, 0.6, 0.59, 0.6, 0.53], "that_offset_in_the_bulk_A": [0.61, 0.61, 0.61, 0.61, 0.61, 0.61, 0.61, 0.61], "states_at_the_Fermi_level_per_eV_and_cation": [0.022, 0.0021, 0.0021, 0.003, 0.004, 0.0048, 0.0088, 0.02], "cations'_mean_Bader_charge_e": [1.4, 1.41, 1.41, 1.41, 1.41, 1.41, 1.38, 1.1]}, "r²SCAN+rVV10_interfaces": {"bottom": {"outermost_cations_to_the_electrode's_first_plane_A": 2.37, "that_plane's_buckling_A": 0.08, "outermost_non-metals'_heights_beyond_those_cations_A": {"O": [0.48, 0.49, 0.51, 0.51, 0.52, 0.53, 0.54, 0.56, 0.75]}, "contacts_from_the_film_to_the_electrode": [{"pair": "O–Co", "per_nm2": 12.2, "shortest_and_mean_A": [1.88, 1.94]}, {"pair": "Zn–Co", "per_nm2": 9.8, "shortest_and_mean_A": [2.57, 2.78]}, {"pair": "Mg–Co", "per_nm2": 7.3, "shortest_and_mean_A": [2.76, 2.93]}], "Bader_charge_of_the_electrode's_nearer_half_e_per_nm2": 2.47, "outermost_non-metals'_mean_Bader_charges_e": {"O": -1.31}, "search": "PET-MAD relaxed 192 structures, and DFT tried 3. In J/m² over the chosen one they had 0.00, 0.23, 0.31 in r²SCAN+rVV10, roughly, and 0.00, 0.32, 0.32 on PET-MAD."}, "top": {"outermost_cations_to_the_electrode's_first_plane_A": 1.57, "that_plane's_buckling_A": 0.05, "outermost_non-metals'_heights_beyond_those_cations_A": {"O": [-0.65, -0.6, -0.57, -0.57, -0.53, -0.52, -0.49, -0.45, -0.44]}, "contacts_from_the_film_to_the_electrode": [{"pair": "O–Co", "per_nm2": 11.0, "shortest_and_mean_A": [2.01, 2.11]}, {"pair": "Zn–Co", "per_nm2": 29.4, "shortest_and_mean_A": [2.42, 2.5]}, {"pair": "Mg–Co", "per_nm2": 14.7, "shortest_and_mean_A": [2.63, 2.68]}, {"pair": "Zn–Al", "per_nm2": 7.3, "shortest_and_mean_A": [2.72, 2.78]}, {"pair": "Mg–Al", "per_nm2": 3.7, "shortest_and_mean_A": [3.0, 3.07]}], "the_film_is_reconstructed_here": "Its outermost cations lie up to 1.4 Å from the bulk's sites.", "Bader_charge_of_the_electrode's_nearer_half_e_per_nm2": -0.3, "outermost_non-metals'_mean_Bader_charges_e": {"O": -1.37}, "search": "PET-MAD relaxed 192 structures, and DFT tried 4. In J/m² over the chosen one they had 0.00, 0.19, 0.20, 0.25 in r²SCAN+rVV10, roughly, and 0.00, 0.14, 0.15, 0.18 on PET-MAD."}}, "r²SCAN+rVV10_structure": {"formula": "Mg24O72Zn48Co40Al30", "cell_A": [[5.607, 0.0, 0.0], [-2.804, 14.574, 0.0], [1.259, -6.658, 30.1]], "only_these_atoms_are_printed": "those from 0.7 Å inside the outermost cations' planes to 3.7 Å outside", "atoms_x_y_z_A": "Al 0.40 7.73 -3.69; Al 3.17 1.99 -3.69; Al 0.39 1.99 -3.68; Al 3.19 10.66 -3.64; Al 0.39 13.63 -3.63; Al 0.38 10.65 -3.63; Al -2.42 13.63 -3.62; Co -1.03 6.12 -2.41; Co 4.58 3.60 -2.40; Co 1.80 6.31 -2.40; Co 1.79 3.40 -2.39; Co 1.80 9.24 -2.36; Co -1.03 8.97 -2.35; Co 1.79 0.47 -2.34; Co -1.01 12.04 -2.33; Co 4.58 0.74 -2.33; Co 1.80 12.24 -2.33; O 4.64 4.85 -0.75; O -0.94 8.25 -0.56; O 4.67 1.44 -0.54; O 1.87 6.44 -0.53; O 1.87 3.26 -0.52; O -0.95 11.45 -0.51; O 1.86 12.82 -0.51; O 1.83 9.63 -0.49; O 1.83 0.07 -0.48; Zn -0.01 6.57 -0.09; Zn -0.01 3.14 -0.08; Mg 2.82 4.85 -0.03; Zn 2.82 8.04 0.00; Zn 2.82 1.66 0.01; Zn 0.02 13.05 0.03; Zn 2.82 11.22 0.03; Mg 0.00 9.84 0.06; Mg 2.80 14.43 0.07; O 3.11 2.40 17.29; O -2.61 14.39 17.34; O 0.30 2.70 17.36; O 2.94 5.31 17.37; O 0.12 5.59 17.40; O 0.30 11.20 17.42; O 3.07 8.32 17.45; O 3.01 11.49 17.48; O 0.36 8.44 17.49; Mg 1.82 9.86 17.69; Mg 4.42 4.02 17.71; Mg 1.60 1.14 17.80; Zn 1.54 12.83 17.97; Zn -1.08 12.71 17.98; Zn 1.66 6.94 18.01; Zn -1.11 7.10 18.04; Zn 1.61 4.02 18.10; Zn 4.37 1.04 18.10; Co 0.24 11.25 19.47; Co 0.20 14.18 19.48; Co 3.05 5.49 19.49; Co 3.06 11.32 19.49; Co -2.56 14.21 19.49; Co 0.27 8.47 19.50; Co 0.21 5.52 19.50; Co 0.21 2.59 19.51; Co 3.04 2.56 19.52; Co 3.06 8.42 19.52; Al 1.63 1.11 20.79; Al 1.63 12.74 20.79; Al -1.16 9.86 20.80; Al 1.64 6.97 20.81; Al 1.66 9.86 20.81; Al 4.44 1.09 20.81; Al 4.44 4.05 20.81; Al -1.16 12.73 20.81; Al 1.63 4.05 20.82; Al -1.15 6.98 20.83"}}, "notes_on_the_results": {"doubts": ["In this stack, spin moves r²SCAN+rVV10's barriers by up to 0.145 eV (6.8% of its gap), and the voltage across the film from -0.452 to -0.223 V (by 51%).", "In this stack, in r²SCAN+rVV10 a band edge at a face is past the Fermi level, so carriers have spilled into the film. "]}, "run_times": ["r²SCAN+rVV10 relaxation of the film's bulk crystal in VASP (12 atoms): 1,563 s on 32 vCPUs (AMD EPYC).", "r²SCAN+rVV10, PBEsol, LDA, RPBE, TASK band edges of the film's bulk crystal in VASP (12 atoms): 233 s on 32 vCPUs (AMD EPYC).", "HSE06 band edges of the film's bulk crystal in VASP (12 atoms): 1,247 s on 32 vCPUs (AMD EPYC).", "r²SCAN+rVV10 Berry phases and PBEsol optical permittivity of the film's bulk crystal in VASP (12 atoms): 594 s on 32 vCPUs (AMD EPYC).", "r²SCAN+rVV10 relaxation of an electrode's bulk crystal in VASP (2 atoms): 168 s on 16 vCPUs (AMD EPYC).", "search for an interface's structure with the learned potential PET-MAD, 2 runs (142 atoms): 405 to 809 s each on 32 vCPUs (AMD EPYC, Intel Xeon).", "first relaxation of a capacitor with the learned potential PET-MAD, 7 runs (178 to 214 atoms): 15 to 26 s each on 8 vCPUs (AMD EPYC, Intel Xeon).", "r²SCAN+rVV10 relaxation of a capacitor in VASP, with steps from PET-MAD, 8 runs (178 to 214 atoms): 3,626 to 18,561 s each on 32 vCPUs (AMD EPYC, Intel Xeon).", "r²SCAN+rVV10 single point of a capacitor in VASP, with Bader charges by critic2 (214 atoms): 4,318 s on 32 vCPUs (AMD EPYC).", "PBEsol, LDA, RPBE single points of a capacitor in VASP (214 atoms): 5,071 s on 32 vCPUs (AMD EPYC).", "PBEsol single point of a capacitor in VASP (214 atoms): 3,963 s on 32 vCPUs (AMD EPYC).", "r²SCAN+rVV10 single point of a capacitor with spin in VASP (214 atoms): 8,297 s on 32 vCPUs (AMD EPYC).", "r²SCAN+rVV10 single point of a capacitor with spin in VASP, with no result as it passed its time limit: 28,804 s on 32 vCPUs (AMD EPYC).", "r²SCAN+rVV10 band edges and Berry phase of a crystal that repeats the film's middle in VASP (12 atoms): 63 s on 32 vCPUs (Intel Xeon)."]}